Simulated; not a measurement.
{"material": "amorphous SiO₂/largely crystalline HfO₂ with an oxide layer of 75% Tc and 25% B", "family": "dipole layers between amorphous silica and largely crystalline hafnia", "design": {"dopant": "B", "codopant": "Tc", "share": 75}, "added_cations_1e14_per_cm2": {"B": 1.81, "Tc": 5.44}, "method": "Learned potentials made this structure. NEP89 quenched the two films, and PET-MAD relaxed them, and then, with every mass set to 25 u, melted the middle of the stack at 5000 K, held it at 3200 K for 4.5 ps, cooled it to 1400 K in 9 ps and then to 100 K, and relaxed it. r²SCAN at 500 eV (PAW, Γ point, dipole correction) then relaxed it for up to 12 steps, towards 0.12 eV/Å. Atoms tagged 0 stayed where the potentials put them, and those tagged 2 moved as one body. The undoped stacks' and crystalline oxides' values were calculated beforehand in the DFT code, with the same PAW files. A threshold shift is the vacuum step of a blank, which is the same stack with a layer of HfO₂, less this stack's. In trials with Tc alone, no chain of bonds joined the silica to the hafnia in 8 of 11 cells. The shift of such a cell is that of two separate faces with the oxide between them, and not of a bonded gate stack.", "check_against_measurements": "This method missed its check: for six elements, differences between mean shifts were 0.32 V off, where 0.25 was allowed and predicting no change gives 0.44. That supports a large change's direction, and not its size. The other quantities are unchecked. No measured shift was compared for B. No measured shift was compared for Tc.", "limits": "There is no silicon channel, gate metal or fixed charge, and the layer was put at the interface by hand. The potentials have no explicit long-range electrostatics. PET-MAD's energies favour large dipoles more than r²SCAN's do, so it probably exaggerates differences between layers. The slab's free faces can set its gap. The melt's height is fixed by an assumed volume for each oxide, which the added thickness mostly repeats.", "note": "This is one small glass. Its step scatters from glass to glass by 0.6 to 1.2 V, depending on the layer, so only the mean of many is a prediction. A state's shares are as the DFT code divides it among the atoms, and another division would give other shares.", "zero_of_the_shifts": "The blank only adds HfO₂ to HfO₂, which should shift nothing, yet its vacuum step lies 0.26 ± 0.05 V from that of the stack with no layer, for an unknown cause. So the zero of these shifts is unsure by about that much, and those from the blank were mostly more negative than the measured ones.", "left_out_of_the_mean_because": "the gap was under 0.2 eV", "r2SCAN": {"vacuum_step_hafnia_less_silica_eV": -2.029, "slab_gap_eV": 0.035, "highest_filled_state_shares": {"O": 0.93, "Si": 0.0, "Hf": 0.0, "Tc": 0.02, "B": 0.05}, "lowest_empty_state_shares": {"O": 0.46, "Si": 0.0, "Hf": 0.03, "Tc": 0.51, "B": 0.0}, "threshold_shift_V": 0.64, "largest_force_left_eV_per_angstrom": 1.815, "dopants": {"B": {"effective_coordination_number": 2.82, "oxygen_bond_angstrom": 1.374, "share_of_its_oxygens_on_Si": 0.0, "share_of_its_oxygens_on_Hf": 0.33}, "Tc": {"effective_coordination_number": 4.03, "oxygen_bond_angstrom": 1.739, "share_of_its_oxygens_on_Si": 0.0, "share_of_its_oxygens_on_Hf": 0.48}}, "Si_O_Si_bridges": 48, "oxygens_on_one_Si": 0, "O_O_bonds": 0}, "structure_from_the_learned_potentials": {"cell_angstrom": [10.5, 10.5, 31.0], "elements": "O O O Si O O Si Si O O O O O O Si O O Si Si O O O Si O O Si Si Si Si O O O Si Si O O O O O O O O O Si O Si O O O O O O Si Si Si O Si O Si O Si O O Si O Si Si O O O O O O O Hf O O O Hf O O O Hf O O O O Hf Hf Hf O Hf Hf Hf O Hf Hf O Hf O Hf Hf O O O Hf Hf O O O O O Hf O O O Hf O O O Hf Hf O Hf O Hf Hf O O O O O O O O O Hf O O O O O O O Tc O O O O Tc O O B O O O O O Tc O O O O O Tc O Tc O O Tc O O O B O O", "tags": "00101011101100111000011000001111010101111000110011001100011111110000110021212221121112122211212111211121221221111212221222212111111222112222121211111111111111111111111111111111", "positions_angstrom": [[1.993, 1.491, 8.595], [4.124, 2.274, 7.198], [2.106, 8.755, 12.136], [9.264, 4.665, 5.673], [8.792, 9.226, 9.983], [5.684, 2.677, 5.166], [4.69, 10.06, 9.23], [3.773, 3.971, 10.903], [7.877, 1.087, 9.829], [8.797, 4.752, 7.228], [7.366, 8.142, 11.886], [0.921, 5.707, 9.359], [2.145, 7.383, 7.658], [10.11, 0.345, 8.35], [6.482, 5.234, 10.328], [10.028, 8.796, 12.2], [3.544, 3.614, 9.353], [0.971, 0.713, 7.587], [4.201, 2.12, 5.592], [4.209, 0.537, 5.23], [8.827, 8.846, 5.683], [3.706, 2.608, 11.77], [8.639, 10.45, 8.947], [0.707, 1.694, 6.304], [6.186, 9.282, 5.663], [2.077, 8.446, 6.425], [9.853, 7.606, 5.993], [4.667, 9.713, 6.051], [4.636, 1.339, 11.432], [4.692, 8.038, 11.837], [7.892, 5.031, 11.123], [6.6, 4.558, 8.859], [0.854, 7.152, 8.622], [8.999, 3.839, 10.932], [7.365, 2.613, 7.297], [5.237, 4.604, 11.129], [4.688, 10.034, 7.639], [3.422, 9.303, 9.916], [0.683, 6.55, 11.87], [0.819, 8.217, 9.859], [4.031, 0.048, 12.182], [10.065, 7.369, 7.619], [2.804, 2.816, 5.019], [7.881, 3.848, 8.215], [4.662, 1.076, 9.811], [7.672, 1.345, 11.431], [1.689, 9.894, 7.03], [1.978, 3.761, 7.296], [0.039, 4.131, 11.265], [6.166, 6.769, 10.031], [3.549, 8.567, 5.75], [7.71, 10.076, 7.686], [3.531, 9.139, 11.55], [1.077, 5.313, 10.946], [2.926, 2.761, 8.165], [8.186, 3.61, 5.0], [1.425, 3.113, 5.911], [5.981, 9.335, 9.92], [8.595, 9.15, 11.606], [8.185, 0.07, 12.245], [6.054, 8.071, 10.956], [8.568, 2.604, 11.86], [6.153, 1.661, 11.848], [0.78, 8.1, 11.495], [9.304, 6.249, 5.257], [7.235, 2.443, 5.675], [7.643, 9.903, 6.076], [7.726, 0.898, 5.384], [8.924, 3.432, 9.368], [2.598, 4.959, 11.324], [0.268, 4.088, 5.34], [0.856, 7.983, 5.442], [8.319, 4.797, 25.947], [9.509, 10.106, 20.443], [1.775, 3.044, 25.571], [4.085, 1.196, 22.347], [8.316, 1.298, 25.943], [0.303, 10.046, 24.186], [9.69, 8.295, 24.472], [3.956, 2.875, 20.467], [9.431, 8.373, 22.399], [0.301, 3.047, 24.184], [3.412, 4.882, 17.255], [1.311, 8.836, 19.244], [0.633, 0.97, 18.931], [3.026, 10.052, 23.988], [3.974, 9.961, 20.302], [1.775, 10.045, 25.573], [1.776, 6.544, 25.567], [7.026, 6.545, 25.575], [6.522, 2.967, 20.338], [3.04, 8.266, 18.581], [4.441, 8.297, 24.47], [2.823, 9.922, 21.919], [3.07, 8.297, 25.939], [7.994, 10.044, 21.932], [7.95, 6.469, 21.846], [6.916, 8.294, 22.175], [7.022, 3.044, 25.572], [1.523, 0.946, 21.58], [8.037, 3.08, 21.874], [5.358, 4.627, 20.563], [0.626, 1.296, 25.999], [5.269, 8.364, 18.532], [3.07, 4.794, 25.938], [9.689, 1.295, 24.472], [2.654, 2.833, 21.89], [5.878, 8.299, 26.0], [5.551, 3.044, 24.182], [9.031, 2.294, 20.059], [9.467, 1.332, 22.335], [6.872, 4.704, 22.098], [5.439, 1.263, 20.663], [3.028, 6.547, 23.984], [4.188, 8.287, 22.384], [5.554, 6.547, 24.185], [4.437, 1.294, 24.472], [0.628, 4.798, 25.997], [8.039, 8.896, 17.934], [8.277, 10.046, 23.988], [7.024, 10.045, 25.572], [9.687, 4.796, 24.472], [8.32, 8.295, 25.945], [5.469, 8.315, 20.707], [0.628, 8.293, 25.998], [2.715, 6.584, 21.89], [10.44, 8.234, 20.598], [6.285, 6.485, 20.493], [3.641, 7.169, 20.22], [1.044, 6.445, 20.4], [6.578, 10.05, 20.408], [8.276, 6.545, 23.989], [0.304, 6.545, 24.178], [5.877, 4.795, 25.996], [6.874, 1.304, 22.176], [9.372, 4.752, 22.258], [4.44, 4.795, 24.468], [5.875, 1.295, 25.998], [3.022, 3.041, 23.985], [3.068, 1.297, 25.947], [4.151, 4.945, 22.232], [8.273, 3.049, 23.988], [1.582, 8.333, 21.985], [5.556, 10.046, 24.179], [4.05, 1.021, 17.286], [9.441, 4.143, 14.049], [3.544, 5.3, 15.192], [1.748, 4.735, 21.78], [0.89, 2.954, 20.704], [6.646, 8.167, 17.327], [8.949, 7.044, 20.233], [2.806, 6.745, 17.434], [8.583, 5.279, 14.432], [3.256, 9.959, 17.363], [0.41, 1.806, 14.6], [1.732, 4.521, 18.681], [9.655, 4.656, 19.501], [1.959, 3.833, 16.013], [6.89, 3.605, 16.402], [4.532, 1.226, 15.7], [6.18, 8.908, 15.893], [7.441, 4.697, 15.089], [1.513, 4.455, 13.93], [5.378, 1.104, 18.413], [0.254, 3.409, 15.026], [2.993, 2.269, 17.738], [10.412, 1.277, 20.396], [5.159, 3.697, 16.532], [6.907, 6.519, 17.083], [0.719, 4.705, 20.051], [7.306, 2.03, 16.009], [7.56, 3.933, 17.897], [8.842, 6.488, 14.233], [2.459, 4.607, 14.915], [4.634, 4.958, 18.763], [10.034, 3.523, 16.552]]}, "structure_after_r2SCAN": {"cell_angstrom": [10.5, 10.5, 31.0], "elements": "O O O Si O O Si Si O O O O O O Si O O Si Si O O O Si O O Si Si Si Si O O O Si Si O O O O O O O O O Si O Si O O O O O O Si Si Si O Si O Si O Si O O Si O Si Si O O O O O O O Hf O O O Hf O O O Hf O O O O Hf Hf Hf O Hf Hf Hf O Hf Hf O Hf O Hf Hf O O O Hf Hf O O O O O Hf O O O Hf O O O Hf Hf O Hf O Hf Hf O O O O O O O O O Hf O O O O O O O Tc O O O O Tc O O B O O O O O Tc O O O O O Tc O Tc O O Tc O O O B O O", "tags": "00101011101100111000011000001111010101111000110011001100011111110000110021212221121112122211212111211121221221111212221222212111111222112222121211111111111111111111111111111111", "positions_angstrom": [[1.993, 1.491, 8.595], [4.124, 2.274, 7.198], [2.112, 8.742, 12.136], [9.264, 4.665, 5.673], [8.795, 9.23, 9.981], [5.684, 2.677, 5.166], [4.693, 10.068, 9.227], [3.761, 3.97, 10.906], [7.891, 1.095, 9.836], [8.797, 4.752, 7.228], [7.37, 8.159, 11.89], [0.912, 5.707, 9.367], [2.145, 7.383, 7.658], [10.11, 0.345, 8.35], [6.468, 5.246, 10.32], [10.021, 8.785, 12.209], [3.53, 3.617, 9.36], [0.971, 0.713, 7.587], [4.201, 2.12, 5.592], [4.209, 0.537, 5.23], [8.827, 8.846, 5.683], [3.714, 2.612, 11.778], [8.641, 10.458, 8.94], [0.707, 1.694, 6.304], [6.186, 9.282, 5.663], [2.077, 8.446, 6.425], [9.853, 7.606, 5.993], [4.667, 9.713, 6.051], [4.638, 1.343, 11.427], [4.696, 8.043, 11.839], [7.873, 5.048, 11.127], [6.6, 4.559, 8.862], [0.854, 7.152, 8.622], [8.975, 3.854, 10.942], [7.365, 2.613, 7.297], [5.215, 4.629, 11.12], [4.688, 10.034, 7.639], [3.428, 9.307, 9.92], [0.677, 6.556, 11.879], [0.816, 8.215, 9.864], [4.023, 0.056, 12.179], [10.065, 7.369, 7.619], [2.804, 2.816, 5.019], [7.881, 3.848, 8.215], [4.657, 1.084, 9.81], [7.68, 1.358, 11.432], [1.689, 9.894, 7.03], [1.978, 3.761, 7.296], [0.004, 4.159, 11.31], [6.174, 6.786, 10.03], [3.549, 8.567, 5.75], [7.71, 10.076, 7.686], [3.536, 9.143, 11.55], [1.059, 5.314, 10.95], [2.926, 2.761, 8.165], [8.186, 3.61, 5.0], [1.425, 3.113, 5.911], [5.984, 9.353, 9.934], [8.598, 9.165, 11.597], [8.206, 0.084, 12.243], [6.058, 8.083, 10.955], [8.547, 2.63, 11.888], [6.155, 1.65, 11.849], [0.781, 8.104, 11.493], [9.304, 6.249, 5.257], [7.235, 2.443, 5.675], [7.643, 9.903, 6.076], [7.726, 0.898, 5.384], [8.916, 3.442, 9.381], [2.565, 4.929, 11.351], [0.268, 4.088, 5.34], [0.856, 7.983, 5.442], [8.081, 4.331, 26.493], [9.287, 9.626, 20.967], [1.536, 2.578, 26.117], [3.834, 0.708, 22.886], [8.078, 0.832, 26.489], [0.065, 9.58, 24.732], [9.451, 7.829, 25.019], [3.732, 2.415, 21.044], [9.216, 7.953, 22.946], [0.063, 2.581, 24.73], [3.28, 4.56, 17.684], [1.197, 8.524, 20.017], [0.442, 0.514, 19.489], [2.788, 9.586, 24.534], [3.798, 9.499, 20.853], [1.537, 9.579, 26.12], [1.537, 6.078, 26.113], [6.788, 6.079, 26.121], [6.324, 2.496, 20.862], [2.848, 7.931, 19.161], [4.203, 7.831, 25.016], [2.599, 9.416, 22.449], [2.831, 7.831, 26.486], [7.767, 9.583, 22.484], [7.727, 5.979, 22.395], [6.704, 7.829, 22.715], [6.784, 2.579, 26.118], [1.285, 0.469, 22.1], [7.809, 2.627, 22.422], [5.145, 4.157, 21.065], [0.388, 0.83, 26.546], [5.07, 7.953, 19.025], [2.832, 4.329, 26.484], [9.451, 0.829, 25.018], [2.403, 2.343, 22.428], [5.64, 7.833, 26.546], [5.313, 2.578, 24.728], [8.841, 1.84, 20.577], [9.243, 0.872, 22.86], [6.642, 4.23, 22.633], [5.213, 0.798, 21.214], [2.79, 6.081, 24.53], [3.988, 7.839, 22.923], [5.316, 6.081, 24.731], [4.198, 0.829, 25.018], [0.39, 4.332, 26.543], [7.795, 7.78, 18.136], [8.039, 9.58, 24.535], [6.786, 9.58, 26.118], [9.449, 4.33, 25.018], [8.082, 7.829, 26.491], [5.291, 7.85, 21.232], [0.39, 7.827, 26.544], [2.555, 6.101, 22.419], [10.27, 7.747, 21.215], [6.098, 6.021, 21.011], [3.455, 6.769, 20.761], [0.897, 5.991, 20.872], [6.397, 9.597, 20.939], [8.038, 6.08, 24.535], [0.066, 6.079, 24.724], [5.639, 4.329, 26.543], [6.642, 0.844, 22.726], [9.138, 4.275, 22.819], [4.202, 4.329, 25.014], [5.637, 0.829, 26.544], [2.784, 2.575, 24.531], [2.83, 0.831, 26.494], [3.971, 4.533, 22.767], [8.035, 2.583, 24.534], [1.369, 7.812, 22.628], [5.318, 9.58, 24.725], [3.874, 0.693, 17.761], [9.224, 4.663, 14.214], [3.486, 5.267, 15.708], [1.575, 4.266, 22.284], [0.669, 2.499, 21.194], [6.21, 7.587, 17.634], [8.8, 6.539, 20.822], [2.598, 6.389, 18.061], [8.148, 5.396, 14.848], [2.973, 9.691, 17.961], [0.195, 2.278, 14.378], [1.561, 4.06, 19.152], [9.496, 4.231, 20.003], [1.69, 3.905, 16.303], [6.707, 3.467, 16.75], [4.557, 0.678, 16.238], [5.846, 8.66, 16.397], [7.171, 4.429, 15.307], [1.394, 4.916, 14.328], [5.091, 0.738, 19.009], [0.042, 3.766, 15.08], [2.873, 2.065, 17.953], [10.172, 0.778, 20.939], [4.974, 3.372, 16.897], [5.887, 5.982, 17.174], [0.572, 4.248, 20.524], [7.175, 1.884, 16.493], [7.37, 3.939, 18.209], [8.06, 6.68, 15.054], [2.311, 4.78, 15.358], [4.397, 4.486, 19.288], [9.744, 3.548, 16.551]]}, "run_times": ["melt and quench of 2 cells with the learned potential PET-MAD, 64 runs (176 atoms): 3,810 to 7,221 s each on 4 vCPUs (AMD EPYC).", "r²SCAN relaxation, 127 runs (176 atoms): 197 to 989 s each on 16 vCPUs (AMD EPYC, Intel Xeon).", "HSE06 single point, 3 runs (176 atoms): 1,290 to 1,454 s each on 16 vCPUs (AMD EPYC, Intel Xeon)."]}